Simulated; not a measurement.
{"formula": "Tl3Bi3NpS8", "space_group": "R-3m", "property": "Mössbauer parameters", "of": {"nucleus": "237Np"}, "method": {"name": "r²SCAN+rVV10", "program": "dft", "known_error": "In our tests its isomer shifts missed 6 measured ones by 6 mm/s on average, of a range of 92."}, "notes": ["The parameters are for atoms at rest. They are calculated with harder PAW data than usual. Velocities are for the γ ray of 59.54 keV. The coupling is eQVzz, for the ground level's tabulated quadrupole moment Q of +3886 mb (Stone, IAEA, INDC(NDS)-0833, 2021).", "The isomer shift is against NpAl₂, from the density at the nucleus by a straight line that is fitted to the measured shifts of 6 sites. So few sites, of which only one is in a metal, make the known error itself unsure. The one of Np(VI) was missed by 16 mm/s when it was left out of the fit. We haven't compared this nucleus's calculated couplings with measured ones.", "Spin–orbit coupling is left out, which can move the gradients at and beside Tl, Bi and Np. In our tests it moved some heavy elements' by next to nothing, and Bi's in Bi₂Se₃ by over half.", "The gradients are those of the magnetic state, whose order, uneven filling of the orbitals or slight distortion can give a site a gradient or an asymmetry that the structure's symmetry forbids.", "The remaining notes are on the crystal's structure and ground state.", "A partly filled 5f shell has several states in r²SCAN, and a calculation can end in one that is up to 0.1 eV per atom above the lowest, with another gap and another ranking of the magnetic orders.", "The ground state's moments on neptunium are the spins alone, without the orbital moments that spin–orbit coupling brings. The real moments on neptunium, and their order, may be quite different, or they may vanish.", "r²SCAN puts the filled 5f levels of neptunium too high and the empty ones too low, so the real gap may be much wider than r²SCAN's.", "The ground state's band edges weren't searched for again with spin–orbit coupling, so its gap with that may be too wide. The ground state's two gaps alone don't show whether spin–orbit coupling has inverted the bands.", "With spin–orbit coupling a gap in r²SCAN+rVV10 is usually too narrow, unless the bands are inverted, so it needn't be nearer the real one than the gap without.", "r²SCAN+rVV10 can choose the wrong magnetic order, or give one to a crystal that really has none."], "caution": "The crystal's structure or ground state is in some doubt; see the notes after the results.", "structure": {"cell": {"a": 8.119, "c": 22.254}, "sites": [["Tl", "9d", 0.5, 0, 0.5], ["Bi", "9e", 0.5, 0, 0], ["Np", "3a", 0, 0, 0], ["S", "6c", 0, 0, 0.2625], ["S", "18h", 0.1601, 0.8399, 0.0679]], "relaxed_in": "r²SCAN+rVV10", "starting_structure": "a calculated one from the Alexandria database"}, "values": {"sites": {"Np": {"isomer_shift_mm_per_s": -6, "quadrupole_coupling_mm_per_s": null}}}, "ground_state": {"method": "r²SCAN+rVV10", "program": "dft", "energy_above_hull_meV_per_atom": 10, "magnetic_order": "antiferromagnetic", "kind_of_order_is_decided_in_this_method": false}, "notes_on_the_results": {"notes": ["At Np the calculation gives a quadrupole coupling eQVzz of −4.28 mm/s, from Vzz = −2.19 along c and η = 0, with Vzz in 10²¹ V/m².", "No quadrupole coupling is given as a value, since the f shell may be partly filled, and this calculation can't be relied on for which of its orbitals are filled.", "No hyperfine field is given, since at Np it usually comes mostly from the 5f electrons' orbital moment, which needs spin–orbit coupling.", "The remaining notes are on the crystal's structure and ground state.", "Its orders lie further apart than couplings of spins could put them, mostly by their fillings of the 5f orbitals, so the order is in doubt."]}, "run_times": {"this_property": ["r²SCAN+rVV10 single point with electric field gradients (30 atoms, 50 k-points, spin-polarised, 800 eV cutoff): 5.6 min on 16 vCPUs (Intel Xeon)."]}}